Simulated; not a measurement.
{"formula": "ZnAlAsS", "space_group": "R3m", "property": "core-level shift in X-ray photoemission", "of": {"line": "Al 2p", "reference": "aluminium, in space group 225"}, "method": {"name": "r²SCAN without spin–orbit coupling, with a core electron taken out of one atom in a supercell of 64 atoms, and the valence electrons relaxed (ΔSCF). Our own script subtracts the reference crystal's result", "program": "VASP 6.6.1, with our DFT code and pydefect 0.10.1 for a charged supercell's images", "known_error": "In our tests on 31 lines of mostly covalent crystals with a gap and no oxygen or halogen, it missed the measured shifts by 0.3 eV on average, usually too high, and by about 0.9 in diamond, AlN and ZnS, while in ionic oxides most shifts were about 1 eV too high."}, "notes": ["The hole leaves the supercell charged. The screening part includes a correction of +0.27 eV for its periodic images, with the electrons' permittivity of 6.7 to 6.8 that our DFT code gives in r²SCAN.", "Counted from the valence band's top, as the known error's measurements of such crystals are too, a shift tells as much of that top as of the atom's charge. Counted from the Fermi level, as most spectra are, the line would lie higher by up to that top's real distance from the conduction band. The top is r²SCAN's, whose error differs between kinds of state, so a small shift between two crystals with unlike tops may be the functional's.", "A positive shift is a higher binding energy than the reference's. The initial-state part is from the level's depth in the ground state, and the screening part is positive where the hole is screened less well than in the reference. Satellites, vibrations and surfaces are left out.", "The level's depth is from the crystal's own cell, and the screening part from two runs of the supercell with the same settings, with the hole and without. There the hole's atom is a species of its own, and the others may have softer PAW files.", "The reference was calculated at its measured structure.", "The remaining notes are on the crystal's structure and ground state.", "The gap in r²SCAN is typically 20 to 30% too narrow, by our tests."], "structure": {"cell": {"a": 3.932, "c": 19.068}, "sites": [["Zn", "3a", 0, 0, 0], ["Al", "3a", 0, 0, 0.4972], ["As", "3a", 0, 0, 0.8733], ["S", "3a", 0, 0, 0.3762]], "relaxed_in": "r²SCAN", "starting_structure": "a calculated one from the Alexandria database"}, "values": {"binding_energy_from_the_valence_band_top_eV": 72.69, "binding_energy_shift_eV": -0.01, "initial_state_part_eV": -0.82, "screening_part_eV": 0.82, "counted_from": "the valence band's top", "reference_counted_from": "the Fermi level"}, "ground_state": {"method": "r²SCAN", "program": "our DFT code", "energy_above_hull_meV_per_atom": 3, "magnetic_order": "none"}, "run_times": {"this_property": ["Our DFT code, r²SCAN DFPT permittivity and Born charges with their ground state (4 atoms, 242 k-points, 1,024-point k-mesh for the density and further k-points of its own for the field's response): 52 s on 4 vCPUs (AMD EPYC).", "pydefect, image-charge correction: 2 s on 4 vCPUs (Intel Xeon).", "Its runs, timed or not, include those on its reference."]}}